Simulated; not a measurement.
{"formula": "ScAuZn", "space_group": "P-6m2", "property": "electric field gradients and quadrupole couplings", "method": {"name": "r²SCAN", "program": "dft", "known_error": "These runs use's own PAW data, which differ from the ground state's."}, "notes": ["The gradients are for atoms at rest. Vzz is the tensor's principal value of largest size. A coupling is the size of eQVzz/h, for the isotope's tabulated quadrupole moment Q (Stone, IAEA, INDC(NDS)-0833, 2021).", "Spin–orbit coupling is left out, which can move the gradients at and beside Au. In our tests it moved some heavy elements' by next to nothing, and Bi's in Bi₂Se₃ by over half."], "caution": "Some of these results are doubtful; see the notes after them.", "structure": {"cell": {"a": 4.432, "c": 3.169}, "sites": [["Sc", "1a", 0, 0, 0], ["Au", "1d", "1/3", "2/3", 0.5], ["Zn", "1f", "2/3", "1/3", 0.5]], "relaxed_in": "r²SCAN", "starting_structure": "a calculated one from the Alexandria database"}, "values": {"sites": {"Sc": {"Vzz_1e21_V_per_m2": -0.92, "asymmetry": 0.0, "isotope": "45Sc", "quadrupole_coupling_size_MHz": 4.87, "highest_NQR_line_MHz": 1.04}, "Au": {"Vzz_1e21_V_per_m2": 36.7, "asymmetry": 0.0, "Vzz_axis": "along c", "isotope": "197Au", "quadrupole_coupling_size_MHz": 485, "highest_NQR_line_MHz": 242}, "Zn": {"Vzz_1e21_V_per_m2": 11.6, "asymmetry": 0.0, "isotope": "67Zn", "quadrupole_coupling_size_MHz": 34.1, "highest_NQR_line_MHz": 10.2}}}, "ground_state": {"method": "r²SCAN", "program": "dft", "energy_above_hull_meV_per_atom": null, "magnetic_order": "none"}, "notes_on_the_results": {"notes": ["By Löwdin's projections in the DFT code, Au's d orbitals hold 9.65 electrons, and dxy + dx²−y² − (dxz + dyz)/2 − dz² is −0.05, with z along the axis of Vzz. These counts move charge from anions to cations, so they compare only between sites with like neighbours, and to about 0.03 electron. A positive imbalance makes Vzz more positive, but uneven p orbitals, which aren't counted, often outweigh it.", "The gradient at Au is less sure than the known error says. Those of linear gold(I) were 11 to 38% too small, and those of square-planar gold(III) up to 1.9 mm/s off, most of all where the measured one is near zero.", "At Sc and Zn, a coarser mesh of k-points may change the gradient by up to a quarter, or by 0.04 × 10²¹ V/m² where it is small.", "The remaining notes are on the crystal's structure and ground state.", "We don't give the energy above the hull, which is in doubt."]}, "run_times": {"this_property": ["r²SCAN single point with electric field gradients (3 atoms, 21,875 k-points): 78 s on 4 vCPUs (Intel Xeon).", "r²SCAN single point with electric field gradients on a coarser k-mesh as a check (3 atoms, 9,386 k-points): 40 s on 4 vCPUs (Intel Xeon).", "r²SCAN single point (3 atoms, 4,725 k-points): 30 s on 4 vCPUs (Intel Xeon).", "Together these used 9.9 vCPU-minutes."]}}